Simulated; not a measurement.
{"formula": "InVBr3", "space_group": "Pnma", "property": "band gap", "method": {"name": "HSE06, without phonons or spin–orbit coupling", "program": "dft", "known_error": "In our tests on 44 magnetic insulators of 3d metals, HSE06 missed the measured gap, mostly an edge of absorption, by 0.7 eV on average, and was usually too wide."}, "notes": ["HSE06's band edges were sought on its k-mesh, at points where the ground state's bands lie at or near their edges, and where its own levels pointed to a narrower gap. So a place that symmetry doesn't fix is usually taken from those bands, and is only rough.", "HSE06 can hold up moments and open a false gap in a compound that is really a metal, as many with one d electron or a mixed valence are.", "HSE06 with spin–orbit coupling isn't set up here for magnets.", "Spin–orbit coupling, which is left out, may change this gap.", "Coordinates of k are in the reciprocal axes of the conventional cell.", "The remaining notes are on the crystal's structure and ground state.", "r²SCAN+U+rVV10 can choose the wrong magnetic order, or give one to a crystal that really has none."], "structure": {"cell": {"a": 9.201, "b": 3.915, "c": 15.305}, "sites": [["In", "4c", 0.0411, 0.25, 0.1734], ["V", "4c", 0.3445, 0.25, 0.9464], ["Br", "4c", 0.2221, 0.25, 0.792], ["Br", "4c", 0.327, 0.25, 0.5], ["Br", "4c", 0.4744, 0.25, 0.1027]], "relaxed_in": "r²SCAN+U+rVV10 (U = 1 eV on V)", "starting_structure": "a guess, made by putting other elements into another crystal's structure, and relaxing or resizing it with learned potentials"}, "values": {"band_gap_eV": 2.15, "gap_type": "indirect", "valence_top_at": "Γ", "conduction_bottom_at": "zone-boundary point k = (0, 0.5, 0)", "least_direct_gap_eV": 2.44, "least_direct_gap_at": "near k = (0, 0.48, 0)", "band_gap_with_spin_orbit_eV": null, "sizes_of_the_largest_moments_within_atomic_spheres_μB": {"V": 2.58}}, "ground_state": {"method": "r²SCAN+U+rVV10", "program": "dft", "energy_above_hull_meV_per_atom": 8, "band_gap_eV": 1.67, "magnetic_order": "antiferromagnetic"}, "run_times": {"this_property": ["HSE06 single point with band energies (20 atoms, 24 k-points, bands at 6 k-points, spin-polarised): 85 s on 32 vCPUs (Intel Xeon).", "PBEsol+U single point (20 atoms, 6 k-points, spin-polarised): 42 s on 4 vCPUs (Intel Xeon).", "HSE06 single point (20 atoms, 24 k-points, spin-polarised): 78 s on 32 vCPUs (Intel Xeon).", "Together these used 90 vCPU-minutes."]}}